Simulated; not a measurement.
{"formula": "AgAuF4", "space_group": "I4/mcm", "property": "lattice thermal conductivity", "of": {"temperature_K": 300}, "method": {"name": "the phonons' Boltzmann equation with three-phonon, four-phonon and isotope scattering, and wave-like tunnelling between branches, on forces from r²SCAN", "program": "The DFT code, phono3py 4.13 and FourPhonon 1.3, with our own scripts for the force constants", "known_error": "In our test of r²SCAN near 300 K on 7 crystals with such strongly damped phonons, it was typically a factor of 1.4 from the measured value, and mostly too low."}, "notes": ["The conductivity is a mean over directions, for the perfect lattice as it is at 0 K, whether or not that survives to this temperature.", "The force constants were fitted to the forces in 76 randomly displaced supercells, with Born charges found by perturbation theory with r²SCAN.", "The strongest bonds set the cubic forces' share, which says little of a loosely held atom.", "The carriers' medians are weighted by the heat that each mode carries, and that of the free path needn't be the product of the other two. These medians follow whichever modes still carry the heat, so more scattering can raise them.", "Branches are counted from the lowest at each wavevector.", "The phonons' mesh has 810 wavevectors, and a listed mode's share of the heat is that of all its equivalent wavevectors together. The modes nearest Γ also stand for the longer waves that the mesh misses, so their shares, and those of the lowest frequencies, depend on the mesh. The four-phonon rates are sampled at random, so the lifetime and share of a mode that is scattered mostly that way can be far off.", "Tunnelling between branches is in the conductivity, and is left out of the shares of the heat and of the medians.", "The grains' walls are taken to scatter every phonon. The values by axis within one grain have the bulk crystal's tunnelling.", "Wavevectors q are in the reciprocal axes of the conventional cell.", "The values leave out spin–orbit coupling.", "The remaining notes are on the crystal's structure and ground state.", "r²SCAN puts Cu's and Ag's filled d levels too high, so such a compound's gap is typically 1 to 2 eV too narrow, and can close."], "caution": "Some of these results are doubtful; see the notes after them.", "values": {"conductivity_W_per_m_K": 1.3, "conductivity_by_axis_W_per_m_K": {"a": 1.2, "b": 1.2, "c": 1.4}, "isotopically_pure_conductivity_W_per_m_K": 1.3, "conductivity_in_100_nm_grains_W_per_m_K": 1.1, "conductivity_by_axis_within_one_100_nm_grain_W_per_m_K": {"a": 1.1, "b": 1.1, "c": 1.2}, "frequency_below_which_heat_is_carried_in_100_nm_grains_cm-1": {"50%": 40, "90%": 141}, "percent_of_heat_by_the_lowest_three_branches_in_100_nm_grains": 67, "lattice_thermal_diffusivity_mm2_per_s": 0.51, "isochoric_heat_capacity_MJ_per_m3_K": 2.46, "heat_carriers": {"median_free_path_nm": 8.5, "median_speed_km_per_s": 1.4, "median_lifetime_ps": 4.6, "percent_of_heat_capacity_that_carries_half_the_heat": 1.4}, "frequency_below_which_heat_is_carried_cm-1": {"50%": 35, "90%": 112}, "percent_of_heat_by_frequency_cm-1": {"0 to 25": 33, "25 to 50": 36, "50 to 75": 15, "75 to 100": 5, "100 to 125": 2, "125 to 150": 1, "150 to 175": 1, "175 to 200": 0, "200 to 225": 2, "225 to 250": 2, "over 250": 4}, "percent_of_heat_by_branch": {"1": 26, "2": 23, "3": 22, "4": 5, "5": 3, "6": 2, "7 to 36": 18}, "modes_that_carry_the_most_heat": [{"branch": 3, "at": "q = (1/9, 0, 0)", "equivalent_wavevectors": 4, "frequency_cm-1": 19, "speed_km_per_s": 2.9, "lifetime_ps": 26, "percent_of_heat": 4.8}, {"branch": 3, "at": "q = (1/9, 0, 1/5)", "equivalent_wavevectors": 8, "frequency_cm-1": 29, "speed_km_per_s": 3.1, "lifetime_ps": 9.7, "percent_of_heat": 3.3}, {"branch": 1, "at": "q = (1/9, 0, 1/5)", "equivalent_wavevectors": 8, "frequency_cm-1": 12, "speed_km_per_s": 1.3, "lifetime_ps": 44, "percent_of_heat": 2.8}, {"branch": 1, "at": "q = (1/9, 0, 0)", "equivalent_wavevectors": 4, "frequency_cm-1": 10, "speed_km_per_s": 1.6, "lifetime_ps": 44, "percent_of_heat": 2.3}, {"branch": 3, "at": "q = (0, 0, 1/5)", "equivalent_wavevectors": 2, "frequency_cm-1": 21, "speed_km_per_s": 3.3, "lifetime_ps": 20, "percent_of_heat": 2.1}, {"branch": 2, "at": "q = (1/9, 0, 0)", "equivalent_wavevectors": 4, "frequency_cm-1": 10, "speed_km_per_s": 1.6, "lifetime_ps": 36, "percent_of_heat": 2.0}, {"branch": 2, "at": "q = (1/9, 0, 1/5)", "equivalent_wavevectors": 8, "frequency_cm-1": 14, "speed_km_per_s": 1.6, "lifetime_ps": 19, "percent_of_heat": 1.8}, {"branch": 3, "at": "q = (1/9, 1/9, 1/5)", "equivalent_wavevectors": 8, "frequency_cm-1": 35, "speed_km_per_s": 3.0, "lifetime_ps": 5.9, "percent_of_heat": 1.7}], "heat_capacity_weighted_anharmonic_linewidth_percent_of_frequency": 7.1, "cubic_forces_at_classical_thermal_displacements_percent_of_harmonic": 20, "four_phonon_percent_of_heat_carrying_phonons_scattering": 20, "tunnelling_percent_of_conductivity": 19}, "structure": {"cell": {"a": 5.731, "c": 10.746}, "sites": [["Ag", "4a", 0, 0, 0.25], ["Au", "4d", 0, 0.5, 0], ["F", "16l", 0.1709, 0.6709, 0.1277]], "relaxed_in": "r²SCAN", "starting_structure": "a measured one from the Crystallography Open Database"}, "ground_state": {"method": "r²SCAN", "program": "dft", "energy_above_hull_meV_per_atom": 0, "magnetic_order": "none"}, "notes_on_the_results": {"notes": ["The conductivity would be 28% higher without four-phonon scattering, and unchanged in the relaxation-time approximation.", "Our own correction for the longest sound waves, which phono3py's mesh samples poorly, gives 9% of the conductivity.", "Tunnelling isn't calculated again for the mean values without four-phonon scattering, with one isotope of each element and in grains, but is held at 0.24 W/(m K).", "By the fitted force constants, the lowest optical mode at Γ is 56 cm⁻¹, moving the atoms mostly along c, with 74% of its kinetic energy on Au and 26% on F; and the lowest mode of the waves that double the cell, at q = (1/2, 0, 1/2), is 41 cm⁻¹, with 49% of its kinetic energy on Au, 32% on Ag and 19% on F.", "At 300 K its phonons are strongly damped. Heat then also shifts their frequencies, which is left out, and can change the value by a third or more.", "A separate calculation of its harmonic spectrum, by frozen waves, found no imaginary mode at its own wavevectors."]}, "run_times": {"this_property": ["Drawing of randomly displaced supercells: 1 s on 4 vCPUs (Intel Xeon).", "r²SCAN single point, 64 runs: from 11 s (48 atoms, 9 k-points) to 29 s (60 atoms, 12 k-points) on 16 vCPUs (AMD EPYC), summing to 18 min.", "r²SCAN single point, 16 runs: from 18 s to 45 s (both of those: 36 atoms, 12 k-points) on 4 vCPUs (AMD EPYC), summing to 8.5 min.", "r²SCAN DFPT permittivity and Born charges with their ground state (12 atoms, 147 k-points, further k-points of its own for the field's response): 17 s on 16 vCPUs (AMD EPYC).", "phono3py and FourPhonon, phonon Boltzmann transport with three-phonon scattering and randomly sampled four-phonon processes, after a fit of force constants to given forces (12 atoms, 810 three-phonon q-points): 3.1 min on 16 vCPUs (AMD EPYC).", "Together these used 6.3 vCPU-hours."]}}